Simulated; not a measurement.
{"formula": "C10H12N2O6SZn", "space_group": "C2/c", "property": "refractive index and optical absorption", "method": {"name": "r²SCAN+rVV10 by independent particles, moved to HSE06's gap, without excitons, local fields, phonons or spin–orbit coupling", "program": "dft", "known_error": "In our tests on 54 crystals with direct gaps over 1.2 eV, it missed the refractive index measured below the gap by 3% on average, while Abbe numbers were about a quarter too high, and absorption near the edge was often only half the measured."}, "notes": ["Local fields would lower the index and the absorption most for light polarised perpendicular to its chains.", "The onsets share the error of HSE06's gap. In our tests on 150 semiconductors to which it gave 1 to 4 eV, HSE06 missed the measured gap by 0.3 eV on average, and was up to about 1 eV too narrow in ionic ones.", "Coordinates of k are in the reciprocal axes of the conventional cell.", "The remaining notes are on the crystal's structure and ground state.", "The gap in r²SCAN+rVV10 is typically 20 to 30% too narrow, by our tests."], "values": {"refractive_index_at_long_wavelengths": 1.76, "electronic_permittivity": 3.08, "refractive_index_at_589_nm": 1.81, "refractive_index_at_589_nm_by_polarisation": {"at 6° from c": 1.57, "along b": 1.83, "nearly perpendicular to the bc plane": 2.0}, "birefringence_at_long_wavelengths": 0.354, "birefringence_at_589_nm": 0.433, "abbe_number": 18, "onset_of_direct_absorption_at_1_per_μm_eV": 3.95, "onset_above_band_gap_eV": 0.01, "onset_of_direct_absorption_at_10_per_μm_eV": 3.95, "direct_absorption_at_589_nm_per_μm": 0, "efficiency_of_an_ideal_solar_cell_0.5_μm_thick_by_direct_absorption_percent": 0.0}, "structure": {"cell": {"a": 15.142, "b": 12.583, "c": 6.641, "beta": 104.01}, "sites": [["N", "8f", 0.0896, 0.1452, 0.2775], ["H", "8f", 0.069, 0.1212, 0.7697], ["H", "8f", 0.0979, 0.3963, 0.1046], ["H", "8f", 0.0896, 0.4552, 0.3042], ["H", "8f", 0.2069, 0.2322, 0.3148], ["H", "8f", 0.1922, 0.4264, 0.6557], ["H", "8f", 0.2362, 0.1071, 0.8256], ["Zn", "4e", 0, 0.2738, 0.25], ["C", "8f", 0.05, 0.0491, 0.2657], ["C", "8f", 0.1013, 0.044, 0.7824], ["C", "8f", 0.1797, 0.1522, 0.3064], ["C", "8f", 0.1948, 0.0361, 0.8126], ["C", "8f", 0.2353, 0.0636, 0.3246], ["O", "8f", 0.0266, 0.2772, 0.5922], ["O", "8f", 0.078, 0.4134, 0.8539], ["O", "8f", 0.1009, 0.3841, 0.2538], ["S", "4e", 0, 0.6554, 0.25]], "relaxed_in": "r²SCAN+rVV10", "starting_structure": "a measured one from the Crystallography Open Database"}, "ground_state": {"method": "r²SCAN+rVV10", "program": "dft", "energy_above_hull_meV_per_atom": 180, "magnetic_order": "none"}, "notes_on_the_results": {"notes": ["Every transition is moved up by 0.69 eV, which makes the least direct gap 3.95 eV, as in HSE06. That is also its band gap, to within 0.02 eV.", "The transition across r²SCAN+rVV10's least direct gap, at the zone-boundary point k = (1, 0, 0), is allowed: its Kane energy 2|p|²/m is 1.50 eV, as a mean over polarisations.", "Some polarisation reaches 1 per μm at 3.95 eV, and at 4.27 eV all of them do, a spread of 0.31 eV. The first polarisation lies along a and the last at 6° from c, 83° apart.", "Up to 11 eV, the mean ε₂, smoothed, has 5 peaks, of which the lowest in energy and the most prominent are 2.7 at 4.1 eV, 2.3 at 4.7 eV, 2.2 at 5.6 eV and 2.8 at 6.5 eV."]}, "run_times": {"this_property": ["HSE06 single point with band energies (64 atoms, 12 k-points, bands at 4 k-points): 45 s on 16 vCPUs (AMD EPYC).", "r²SCAN+rVV10 single point with independent-particle optics, 2 runs (64 atoms, 30 k-points): 32 s (1 k-point for the optics, 89 empty bands) and 16 min (151 empty bands) on 16 vCPUs (AMD EPYC).", "Together these used 4.5 vCPU-hours."]}}